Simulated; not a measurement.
{"material": "amorphous SiO₂/largely crystalline HfO₂ with an oxide layer of 75% Al and 25% Ag", "family": "dipole layers between amorphous silica and largely crystalline hafnia", "design": {"dopant": "Al", "codopant": "Ag", "share": 25}, "added_cations_1e14_per_cm2": {"Ag": 1.81, "Al": 5.44}, "method": "Learned potentials made this structure. NEP89 quenched the two films, and PET-MAD relaxed them, and then, with every mass set to 25 u, melted the middle of the stack at 5000 K, held it at 3200 K for 4.5 ps, cooled it to 1400 K in 9 ps and then to 100 K, and relaxed it. r²SCAN at 500 eV (PAW, Γ point, dipole correction) then relaxed it for up to 12 steps, towards 0.12 eV/Å. Atoms tagged 0 stayed where the potentials put them, and those tagged 2 moved as one body. The undoped stacks' and crystalline oxides' values were calculated beforehand in the DFT code, with the same PAW files. A threshold shift is the vacuum step of a blank, which is the same stack with a layer of HfO₂, less this stack's.", "check_against_measurements": "This method missed its check: for six elements, differences between mean shifts were 0.32 V off, where 0.25 was allowed and predicting no change gives 0.44. That supports a large change's direction, and not its size. The other quantities are unchecked. No measured shift was compared for Ag. Measured with Al alone, in other stacks: +40 mV for each 10¹⁴/cm² (Suarez-Segovia et al., IEEE Electron Device Letters), and +0.12 V for 0.56 nm of its oxide (Zheng et al., IEEE Transactions on Electron Devices, 2022).", "limits": "There is no silicon channel, gate metal or fixed charge, and the layer was put at the interface by hand. The potentials have no explicit long-range electrostatics. PET-MAD's energies favour large dipoles more than r²SCAN's do, so it probably exaggerates differences between layers. The slab's free faces can set its gap. The melt's height is fixed by an assumed volume for each oxide, which the added thickness mostly repeats.", "note": "This is one small glass. Its step scatters from glass to glass by 0.6 to 1.2 V, depending on the layer, so only the mean of many is a prediction. A state's shares are as the DFT code divides it among the atoms, and another division would give other shares.", "zero_of_the_shifts": "The blank only adds HfO₂ to HfO₂, which should shift nothing, yet its vacuum step lies 0.26 ± 0.05 V from that of the stack with no layer, for an unknown cause. So the zero of these shifts is unsure by about that much, and those from the blank were mostly more negative than the measured ones.", "threshold_shift_of_all_cells_V": {"mean": -0.353, "standard_error": 0.078, "cells": 125, "mean_from_the_stack_with_no_layer": -0.095}, "r2SCAN": {"vacuum_step_hafnia_less_silica_eV": -1.721, "slab_gap_eV": 3.087, "highest_filled_state_shares": {"O": 0.37, "Si": 0.0, "Hf": 0.02, "Al": 0.01, "Ag": 0.6}, "lowest_empty_state_shares": {"O": 0.42, "Si": 0.0, "Hf": 0.54, "Al": 0.02, "Ag": 0.01}, "threshold_shift_V": 0.352, "largest_force_left_eV_per_angstrom": 0.058, "dopants": {"Ag": {"effective_coordination_number": 4.01, "oxygen_bond_angstrom": 2.403, "share_of_its_oxygens_on_Si": 0.43, "share_of_its_oxygens_on_Hf": 0.71}, "Al": {"effective_coordination_number": 4.16, "oxygen_bond_angstrom": 1.796, "share_of_its_oxygens_on_Si": 0.32, "share_of_its_oxygens_on_Hf": 0.58}}, "Si_O_Si_bridges": 43, "oxygens_on_one_Si": 10, "O_O_bonds": 0}, "structure_from_the_learned_potentials": {"cell_angstrom": [10.5, 10.5, 28.0], "elements": "O O Si O O O O Si Si O O Si O O O Si O O Si Si Si O O Si O O O Si O O Si Si O O O O O Si Si O O O Si Si O O Si O O Si O O O O O O O O O Si O Si Si O O O O Si Si O O Si Hf O O O Hf Hf O O O Hf O Hf O Hf Hf O O Hf Hf O O O O Hf O O O O Hf Hf O Hf Hf O O O O O O O O O Hf Hf Hf Hf O O O O O Hf O O Hf O O O O Hf O O O Hf Hf O O O Hf O O O Al O O Al Al O O Al O Ag O O O Ag Al O Al O", "tags": "100010111010110001101101111100110011101101010001000101011110010100001000112212121111212222222122211212122112112211121222122111111112122211221221111111111111111111", "positions_angstrom": [[8.479, 3.151, 11.969], [0.514, 7.755, 7.803], [7.578, 5.099, 5.841], [5.448, 2.96, 7.196], [10.444, 7.612, 11.746], [6.96, 9.418, 5.624], [1.934, 2.205, 15.462], [7.201, 2.913, 11.007], [3.101, 0.235, 9.423], [1.35, 4.02, 5.257], [10.277, 9.194, 14.188], [0.034, 3.964, 6.241], [1.89, 0.441, 10.513], [4.194, 0.419, 13.128], [3.249, 5.728, 5.487], [6.077, 6.374, 8.095], [7.47, 6.648, 5.268], [9.942, 6.029, 9.675], [1.496, 1.162, 11.901], [3.808, 7.034, 6.251], [5.188, 5.028, 10.43], [6.331, 4.214, 11.204], [5.039, 7.69, 5.422], [7.247, 0.283, 11.754], [10.477, 1.615, 11.728], [7.908, 10.436, 10.32], [7.61, 2.426, 9.491], [4.404, 6.855, 12.717], [6.71, 7.757, 7.528], [0.316, 5.029, 7.433], [7.894, 0.879, 9.0], [1.785, 5.637, 13.441], [4.504, 6.445, 7.625], [2.979, 3.756, 7.328], [8.38, 0.671, 12.885], [3.174, 6.404, 13.678], [9.864, 2.596, 14.174], [4.164, 3.02, 8.152], [9.33, 2.042, 12.776], [6.366, 1.641, 11.591], [4.05, 3.232, 5.004], [1.74, 6.453, 9.605], [5.555, 2.891, 5.589], [1.034, 9.998, 14.769], [9.461, 0.794, 8.435], [3.743, 1.508, 8.561], [9.966, 0.881, 6.906], [4.3, 10.208, 10.414], [0.534, 10.145, 6.593], [2.902, 4.169, 5.737], [2.411, 9.718, 8.332], [6.039, 6.182, 9.662], [6.595, 4.036, 5.077], [4.268, 5.797, 11.482], [0.008, 2.388, 6.629], [6.242, 9.62, 12.194], [3.983, 8.365, 12.243], [1.897, 4.158, 14.045], [1.229, 5.438, 11.932], [0.559, 6.25, 8.444], [9.084, 4.483, 5.676], [4.615, 9.826, 11.982], [1.488, 8.949, 7.247], [4.452, 3.967, 9.448], [8.576, 0.774, 6.096], [6.12, 1.372, 5.414], [6.996, 5.216, 7.377], [7.029, 0.372, 6.35], [0.567, 6.433, 10.827], [2.605, 8.134, 6.361], [6.599, 0.377, 7.975], [6.583, 7.89, 5.904], [1.827, 1.75, 17.423], [0.49, 7.161, 17.012], [6.493, 5.447, 22.987], [1.574, 0.199, 21.181], [4.277, 3.685, 18.821], [2.685, 8.946, 21.463], [8.226, 5.504, 19.346], [9.35, 3.698, 20.983], [6.789, 5.297, 15.513], [1.762, 5.515, 17.632], [5.516, 8.982, 19.209], [9.395, 3.69, 18.922], [4.05, 1.949, 22.952], [1.844, 8.859, 17.355], [0.098, 0.196, 22.569], [4.104, 0.2, 20.987], [9.299, 1.949, 22.943], [2.688, 1.949, 21.472], [7.935, 5.446, 21.46], [9.298, 5.452, 22.939], [6.494, 8.942, 22.988], [5.558, 1.982, 18.689], [1.242, 1.947, 22.996], [5.349, 0.193, 22.572], [4.101, 3.696, 20.988], [0.165, 4.629, 16.213], [2.245, 9.026, 15.296], [6.82, 3.694, 21.181], [4.405, 7.211, 18.931], [5.348, 7.194, 22.566], [1.554, 0.446, 13.455], [5.348, 3.695, 22.573], [7.936, 1.946, 21.465], [0.66, 6.48, 14.303], [0.224, 5.359, 18.914], [1.571, 3.697, 21.182], [2.948, 8.879, 19.258], [5.876, 7.183, 17.507], [9.348, 7.196, 20.976], [6.821, 0.195, 21.178], [0.221, 9.103, 18.655], [8.586, 6.641, 17.105], [3.315, 2.173, 13.853], [0.096, 3.697, 22.571], [6.783, 9.026, 17.465], [2.685, 5.449, 21.466], [1.24, 5.449, 22.99], [9.352, 0.201, 20.981], [8.0, 0.353, 17.476], [4.099, 7.194, 20.982], [6.493, 1.943, 22.992], [4.41, 0.184, 18.855], [2.595, 3.684, 17.494], [6.647, 2.196, 15.867], [9.414, 0.202, 18.854], [5.466, 5.37, 19.233], [8.268, 1.933, 19.423], [2.933, 5.468, 19.327], [5.413, 10.353, 17.097], [0.096, 7.196, 22.563], [8.25, 8.833, 19.159], [1.567, 7.197, 21.171], [4.051, 8.945, 22.938], [7.935, 8.946, 21.458], [6.834, 5.408, 17.659], [2.527, 2.389, 12.09], [6.819, 7.196, 21.17], [1.242, 8.944, 22.988], [9.604, 7.194, 18.773], [9.3, 8.947, 22.933], [4.049, 5.449, 22.943], [7.943, 3.59, 17.607], [10.068, 7.662, 13.438], [0.642, 0.105, 16.294], [3.025, 7.121, 17.358], [7.006, 6.898, 14.699], [5.886, 3.72, 15.456], [0.092, 1.971, 18.414], [4.741, 3.376, 14.208], [9.891, 6.28, 15.77], [2.931, 0.13, 17.447], [7.147, 0.24, 14.894], [6.889, 8.494, 15.509], [2.99, 1.917, 19.286], [8.78, 6.833, 14.382], [4.515, 9.487, 15.084], [7.03, 1.956, 17.578], [5.823, 6.862, 13.428], [0.651, 3.404, 14.996], [5.238, 4.137, 17.086]]}, "structure_after_r2SCAN": {"cell_angstrom": [10.5, 10.5, 28.0], "elements": "O O Si O O O O Si Si O O Si O O O Si O O Si Si Si O O Si O O O Si O O Si Si O O O O O Si Si O O O Si Si O O Si O O Si O O O O O O O O O Si O Si Si O O O O Si Si O O Si Hf O O O Hf Hf O O O Hf O Hf O Hf Hf O O Hf Hf O O O O Hf O O O O Hf Hf O Hf Hf O O O O O O O O O Hf Hf Hf Hf O O O O O Hf O O Hf O O O O Hf O O O Hf Hf O O O Hf O O O Al O O Al Al O O Al O Ag O O O Ag Al O Al O", "tags": "100010111010110001101101111100110011101101010001000101011110010100001000112212121111212222222122211212122112112211121222122111111112122211221221111111111111111111", "positions_angstrom": [[8.406, 2.986, 12.067], [0.514, 7.755, 7.803], [7.578, 5.099, 5.841], [5.448, 2.96, 7.196], [10.585, 7.455, 11.764], [6.96, 9.418, 5.624], [1.963, 1.837, 15.319], [7.169, 2.802, 11.042], [3.103, 0.218, 9.402], [1.35, 4.02, 5.257], [10.126, 8.89, 14.199], [0.034, 3.964, 6.241], [1.861, 0.325, 10.458], [4.138, 0.183, 13.063], [3.249, 5.728, 5.487], [6.077, 6.374, 8.095], [7.47, 6.648, 5.268], [9.97, 5.974, 9.678], [1.385, 0.946, 11.857], [3.808, 7.034, 6.251], [5.232, 4.963, 10.406], [6.346, 4.14, 11.208], [5.039, 7.69, 5.422], [7.188, 0.132, 11.677], [10.374, 1.416, 11.634], [7.88, 10.331, 10.254], [7.624, 2.368, 9.53], [4.365, 6.667, 12.655], [6.71, 7.757, 7.528], [0.316, 5.029, 7.433], [7.898, 0.841, 8.99], [1.794, 5.376, 13.382], [4.504, 6.445, 7.625], [2.979, 3.756, 7.328], [8.312, 0.452, 12.825], [3.156, 6.189, 13.622], [9.881, 2.258, 14.135], [4.164, 3.02, 8.152], [9.27, 1.802, 12.741], [6.316, 1.506, 11.553], [4.05, 3.232, 5.004], [1.774, 6.385, 9.574], [5.555, 2.891, 5.589], [0.923, 9.704, 14.668], [9.461, 0.794, 8.435], [3.743, 1.508, 8.561], [9.966, 0.881, 6.906], [4.282, 10.098, 10.357], [0.534, 10.145, 6.593], [2.902, 4.169, 5.737], [2.411, 9.718, 8.332], [6.064, 6.141, 9.662], [6.595, 4.036, 5.077], [4.208, 5.664, 11.397], [0.008, 2.388, 6.629], [6.203, 9.44, 12.08], [3.953, 8.178, 12.187], [1.932, 3.913, 14.023], [1.25, 5.194, 11.862], [0.559, 6.25, 8.444], [9.084, 4.483, 5.676], [4.578, 9.634, 11.898], [1.488, 8.949, 7.247], [4.482, 3.921, 9.443], [8.576, 0.774, 6.096], [6.12, 1.372, 5.414], [6.996, 5.216, 7.377], [7.029, 0.372, 6.35], [0.641, 6.282, 10.81], [2.605, 8.134, 6.361], [6.599, 0.377, 7.975], [6.583, 7.89, 5.904], [1.829, 1.307, 17.27], [0.492, 6.726, 16.89], [6.525, 4.969, 22.789], [1.606, -0.279, 20.983], [4.304, 3.227, 18.624], [2.717, 8.468, 21.265], [8.244, 5.036, 19.154], [9.382, 3.22, 20.784], [6.828, 4.876, 15.333], [1.771, 5.065, 17.468], [5.53, 8.518, 19.036], [9.413, 3.237, 18.724], [4.082, 1.471, 22.753], [1.85, 8.402, 17.194], [0.13, -0.282, 22.37], [4.136, -0.278, 20.789], [9.331, 1.471, 22.744], [2.72, 1.471, 21.274], [7.966, 4.969, 21.261], [9.329, 4.974, 22.74], [6.526, 8.464, 22.789], [5.569, 1.518, 18.479], [1.273, 1.469, 22.797], [5.381, -0.284, 22.374], [4.133, 3.218, 20.79], [0.148, 4.226, 16.113], [2.132, 8.698, 15.14], [6.852, 3.217, 20.982], [4.422, 6.745, 18.733], [5.38, 6.716, 22.367], [1.411, 0.111, 13.325], [5.38, 3.217, 22.375], [7.968, 1.468, 21.267], [0.651, 6.178, 14.248], [0.25, 4.906, 18.77], [1.603, 3.219, 20.984], [2.968, 8.412, 19.066], [5.882, 6.719, 17.325], [9.38, 6.718, 20.778], [6.853, -0.282, 20.98], [0.244, 8.669, 18.482], [8.593, 6.198, 16.948], [3.331, 1.935, 13.748], [0.128, 3.219, 22.372], [6.807, 8.564, 17.312], [2.716, 4.971, 21.267], [1.272, 4.972, 22.791], [9.384, -0.277, 20.782], [8.0, -0.095, 17.289], [4.131, 6.716, 20.783], [6.525, 1.465, 22.793], [4.42, -0.279, 18.658], [2.609, 3.242, 17.332], [6.624, 1.752, 15.661], [9.434, -0.232, 18.64], [5.493, 4.899, 19.058], [8.273, 1.474, 19.22], [2.964, 5.022, 19.137], [5.416, 9.873, 16.915], [0.128, 6.718, 22.364], [8.275, 8.375, 18.973], [1.599, 6.719, 20.972], [4.083, 8.467, 22.74], [7.966, 8.468, 21.259], [6.854, 4.956, 17.49], [2.396, 2.186, 12.08], [6.85, 6.718, 20.972], [1.274, 8.466, 22.789], [9.629, 6.743, 18.608], [9.332, 8.47, 22.735], [4.081, 4.972, 22.745], [7.954, 3.128, 17.41], [10.05, 7.371, 13.399], [0.584, -0.174, 16.197], [3.03, 6.672, 17.158], [7.016, 6.487, 14.553], [5.934, 3.312, 15.266], [0.12, 1.546, 18.292], [4.779, 3.117, 14.01], [9.878, 5.868, 15.637], [2.929, -0.318, 17.265], [7.08, -0.254, 14.732], [6.948, 8.057, 15.384], [3.014, 1.451, 19.102], [8.78, 6.42, 14.229], [4.426, 9.096, 14.962], [7.041, 1.504, 17.366], [5.795, 6.609, 13.329], [0.693, 3.055, 14.896], [5.262, 3.693, 16.896]]}, "run_times": ["melt and quench of 2 cells with the learned potential PET-MAD, 64 runs (162 atoms): 2,179 to 6,500 s each on 4 vCPUs (AMD EPYC, Intel Xeon).", "r²SCAN relaxation, 127 runs (162 atoms): 92 to 948 s each on 16 vCPUs (AMD EPYC, Intel Xeon).", "HSE06 single point, 4 runs (162 atoms): 328 to 1,134 s each on 16 vCPUs (AMD EPYC, Intel Xeon)."]}